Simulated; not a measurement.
{"material": "amorphous SiO₂/largely crystalline HfO₂ with an oxide layer of 75% Ca and 25% W", "family": "dipole layers between amorphous silica and largely crystalline hafnia", "design": {"dopant": "W", "codopant": "Ca", "share": 75}, "added_cations_1e14_per_cm2": {"Ca": 5.44, "W": 1.81}, "method": "Learned potentials made this structure. NEP89 quenched the two films, and PET-MAD relaxed them, and then, with every mass set to 25 u, melted the middle of the stack at 5000 K, held it at 3200 K for 4.5 ps, cooled it to 1400 K in 9 ps and then to 100 K, and relaxed it. r²SCAN at 500 eV (PAW, Γ point, dipole correction) then relaxed it for up to 12 steps, towards 0.12 eV/Å. Atoms tagged 0 stayed where the potentials put them, and those tagged 2 moved as one body. The undoped stacks' and crystalline oxides' values were calculated beforehand in the DFT code, with the same PAW files. A threshold shift is the vacuum step of a blank, which is the same stack with a layer of HfO₂, less this stack's.", "check_against_measurements": "This method missed its check: for six elements, differences between mean shifts were 0.32 V off, where 0.25 was allowed and predicting no change gives 0.44. That supports a large change's direction, and not its size. The other quantities are unchecked. No measured shift was compared for Ca. No measured shift was compared for W.", "limits": "There is no silicon channel, gate metal or fixed charge, and the layer was put at the interface by hand. The potentials have no explicit long-range electrostatics. PET-MAD's energies favour large dipoles more than r²SCAN's do, so it probably exaggerates differences between layers. The slab's free faces can set its gap. The melt's height is fixed by an assumed volume for each oxide, which the added thickness mostly repeats.", "note": "This is one small glass. Its step scatters from glass to glass by 0.6 to 1.2 V, depending on the layer, so only the mean of many is a prediction. A state's shares are as the DFT code divides it among the atoms, and another division would give other shares.", "zero_of_the_shifts": "The blank only adds HfO₂ to HfO₂, which should shift nothing, yet its vacuum step lies 0.26 ± 0.05 V from that of the stack with no layer, for an unknown cause. So the zero of these shifts is unsure by about that much, and those from the blank were mostly more negative than the measured ones.", "threshold_shift_of_all_cells_V": {"mean": -0.67, "standard_error": 0.084, "cells": 128, "mean_from_the_stack_with_no_layer": -0.406}, "r2SCAN": {"vacuum_step_hafnia_less_silica_eV": -0.57, "slab_gap_eV": 3.578, "highest_filled_state_shares": {"O": 0.95, "Si": 0.03, "Hf": 0.01, "Ca": 0.01, "W": 0.0}, "lowest_empty_state_shares": {"O": 0.39, "Si": 0.02, "Hf": 0.02, "Ca": 0.01, "W": 0.56}, "threshold_shift_V": -0.924, "largest_force_left_eV_per_angstrom": 0.099, "dopants": {"Ca": {"effective_coordination_number": 4.7, "oxygen_bond_angstrom": 2.315, "share_of_its_oxygens_on_Si": 0.36, "share_of_its_oxygens_on_Hf": 0.41}, "W": {"effective_coordination_number": 4.24, "oxygen_bond_angstrom": 1.83, "share_of_its_oxygens_on_Si": 0.2, "share_of_its_oxygens_on_Hf": 0.3}}, "Si_O_Si_bridges": 44, "oxygens_on_one_Si": 8, "O_O_bonds": 0}, "HSE06_on_that_structure": {"vacuum_step_hafnia_less_silica_eV": -0.653, "slab_gap_eV": 4.72}, "structure_from_the_learned_potentials": {"cell_angstrom": [10.5, 10.5, 29.0], "elements": "O Si Si O O Si Si O O Si O O Si O O O O O Si O O O O O O O O O Si O O Si O O O Si Si O O O Si O O O Si O O Si O O Si Si Si O Si O O O O Si O O Si Si Si O Si Si O O O O Hf Hf O Hf Hf O O O Hf Hf O O O O O O O O O O Hf O O O Hf Hf Hf O O O O O O Hf O Hf O O O O O O O O O Hf Hf Hf O O O Hf O O O Hf O O Hf Hf Hf O O Hf O O Hf O O Hf O Hf Ca Ca O W O O W Ca O O Ca Ca O O O O O O Ca O", "tags": "10001011111010010011000010101010111011110000100001011100011010100010011012111211221212221212222112122111222112121122222121111112121121222211112211111111111111111111", "positions_angstrom": [[10.288, 0.278, 9.838], [2.773, 7.508, 6.06], [5.548, 6.995, 6.864], [3.584, 1.217, 7.805], [1.31, 2.079, 8.713], [3.217, 6.475, 8.57], [10.095, 4.718, 10.508], [2.8, 4.677, 12.214], [5.314, 0.632, 11.416], [3.928, 10.305, 11.065], [8.806, 2.27, 9.136], [2.497, 7.604, 7.659], [1.847, 4.452, 13.563], [8.548, 8.969, 5.902], [0.393, 4.509, 6.638], [6.761, 9.003, 16.198], [6.854, 7.806, 7.376], [10.115, 5.268, 9.001], [2.874, 1.776, 9.143], [2.782, 0.662, 10.325], [9.142, 8.653, 8.472], [6.147, 5.694, 6.102], [2.276, 0.732, 5.672], [8.913, 0.657, 7.439], [0.451, 5.854, 11.26], [10.33, 0.14, 5.294], [0.143, 3.182, 10.569], [8.212, 4.478, 7.346], [10.386, 1.943, 9.533], [4.796, 1.503, 5.522], [8.555, 4.788, 11.019], [2.027, 4.667, 6.592], [2.909, 6.555, 10.148], [6.955, 8.944, 11.56], [3.868, 2.946, 9.671], [0.05, 9.358, 8.892], [5.264, 3.787, 9.617], [3.42, 9.563, 12.381], [4.76, 9.322, 9.99], [9.467, 7.954, 11.811], [6.69, 4.342, 6.803], [7.545, 0.778, 5.178], [4.416, 7.71, 5.907], [2.776, 3.269, 6.182], [6.164, 9.935, 10.624], [5.593, 3.934, 7.945], [2.401, 5.958, 5.624], [9.656, 5.201, 7.454], [9.346, 6.672, 6.843], [6.908, 4.53, 12.864], [8.824, 0.057, 5.907], [3.661, 5.763, 11.378], [0.416, 7.494, 11.341], [0.75, 8.333, 9.931], [1.202, 10.078, 6.0], [2.55, 5.073, 8.08], [4.798, 6.534, 8.224], [8.498, 2.39, 12.223], [4.929, 5.104, 10.562], [6.364, 1.635, 5.935], [6.54, 3.17, 10.432], [6.475, 1.238, 7.518], [7.552, 3.621, 11.71], [3.366, 1.736, 6.289], [7.773, 1.135, 8.501], [0.888, 9.844, 7.59], [3.025, 8.111, 13.023], [8.456, 7.984, 7.168], [6.737, 3.186, 5.69], [0.463, 2.043, 15.362], [7.32, 0.15, 9.696], [1.851, 8.677, 5.406], [4.668, 3.235, 19.755], [4.597, 2.161, 23.396], [1.283, 5.743, 14.253], [8.043, 3.108, 19.541], [1.044, 8.361, 19.693], [2.846, 1.013, 23.82], [8.35, 9.782, 18.229], [8.395, 1.865, 17.996], [2.844, 10.079, 22.292], [6.349, 10.077, 22.291], [1.011, 1.757, 18.067], [4.597, 3.414, 21.814], [6.273, 7.277, 19.76], [6.349, 8.704, 23.761], [9.847, 8.704, 23.772], [8.108, 8.666, 21.809], [4.386, 9.737, 18.035], [2.845, 6.266, 23.821], [6.308, 9.759, 20.129], [4.597, 0.69, 22.005], [9.844, 4.824, 22.297], [8.096, 5.942, 22.001], [6.348, 1.012, 23.819], [2.843, 9.805, 20.178], [8.005, 8.525, 19.698], [4.596, 7.412, 23.393], [6.232, 5.834, 18.322], [1.089, 8.666, 21.809], [8.099, 3.416, 21.812], [9.906, 9.812, 20.219], [9.364, 6.132, 16.238], [3.4, 1.563, 16.864], [1.096, 0.693, 22.004], [2.843, 4.825, 22.299], [4.595, 5.939, 22.006], [9.666, 5.936, 18.258], [6.206, 2.09, 19.384], [6.348, 3.454, 23.767], [10.045, 4.564, 19.844], [8.099, 0.693, 22.001], [3.048, 8.153, 14.621], [9.774, 7.307, 19.782], [1.096, 3.415, 21.817], [2.842, 8.705, 23.761], [6.346, 6.264, 23.82], [8.099, 2.16, 23.394], [6.346, 4.826, 22.296], [2.84, 5.811, 18.59], [4.598, 8.664, 21.809], [2.674, 3.593, 14.68], [2.784, 7.285, 19.988], [2.749, 0.439, 18.414], [7.742, 7.117, 14.314], [9.872, 2.032, 20.045], [7.975, 4.634, 18.195], [8.098, 7.412, 23.392], [1.618, 4.226, 17.829], [9.842, 3.452, 23.771], [9.844, 0.591, 18.59], [1.099, 3.154, 19.661], [1.093, 7.413, 23.393], [2.758, 4.562, 20.188], [9.843, 6.26, 23.821], [9.847, 10.074, 22.294], [9.846, 1.009, 23.822], [1.094, 5.94, 22.005], [4.579, 8.504, 19.672], [6.341, 6.229, 16.352], [2.992, 2.026, 19.689], [2.002, 2.815, 16.359], [2.846, 3.455, 23.772], [1.096, 2.159, 23.399], [0.846, 7.418, 15.438], [7.502, 6.805, 12.094], [8.027, 7.232, 17.994], [8.065, 7.746, 15.967], [6.322, 4.543, 20.174], [9.862, 0.526, 13.496], [9.825, 2.238, 13.908], [6.505, 0.422, 17.825], [1.524, 7.886, 12.45], [1.119, 6.845, 18.0], [8.889, 10.121, 11.754], [4.749, 8.055, 16.072], [4.543, 4.518, 18.2], [4.373, 7.052, 18.053], [4.075, 6.965, 12.414], [9.485, 8.753, 15.738], [1.088, 9.719, 18.177], [8.47, 2.793, 14.883], [7.544, 4.826, 15.028], [0.532, 3.463, 13.145]]}, "structure_after_r2SCAN": {"cell_angstrom": [10.5, 10.5, 29.0], "elements": "O Si Si O O Si Si O O Si O O Si O O O O O Si O O O O O O O O O Si O O Si O O O Si Si O O O Si O O O Si O O Si O O Si Si Si O Si O O O O Si O O Si Si Si O Si Si O O O O Hf Hf O Hf Hf O O O Hf Hf O O O O O O O O O O Hf O O O Hf Hf Hf O O O O O O Hf O Hf O O O O O O O O O Hf Hf Hf O O O Hf O O O Hf O O Hf Hf Hf O O Hf O O Hf O O Hf O Hf Ca Ca O W O O W Ca O O Ca Ca O O O O O O Ca O", "tags": "10001011111010010011000010101010111011110000100001011100011010100010011012111211221212221212222112122111222112121122222121111112121121222211112211111111111111111111", "positions_angstrom": [[10.274, 0.268, 9.821], [2.773, 7.508, 6.06], [5.548, 6.995, 6.864], [3.584, 1.217, 7.805], [1.279, 2.07, 8.656], [3.217, 6.475, 8.57], [10.083, 4.684, 10.496], [2.748, 4.58, 12.09], [5.252, 0.567, 11.376], [3.859, 10.272, 10.988], [8.803, 2.266, 9.126], [2.497, 7.604, 7.659], [1.852, 4.358, 13.478], [8.548, 8.969, 5.902], [0.393, 4.509, 6.638], [6.678, 8.872, 15.926], [6.854, 7.806, 7.376], [10.115, 5.268, 9.001], [2.836, 1.787, 9.117], [2.722, 0.679, 10.296], [9.142, 8.653, 8.472], [6.147, 5.694, 6.102], [2.276, 0.732, 5.672], [8.913, 0.657, 7.439], [0.414, 5.829, 11.26], [10.33, 0.14, 5.294], [0.159, 3.16, 10.542], [8.212, 4.478, 7.346], [10.378, 1.927, 9.515], [4.796, 1.503, 5.522], [8.525, 4.711, 10.946], [2.027, 4.667, 6.592], [2.898, 6.554, 10.139], [6.844, 8.861, 11.453], [3.817, 2.965, 9.64], [0.05, 9.358, 8.892], [5.23, 3.772, 9.596], [3.323, 9.48, 12.253], [4.684, 9.335, 9.864], [9.356, 7.901, 11.652], [6.69, 4.342, 6.803], [7.545, 0.778, 5.178], [4.416, 7.71, 5.907], [2.776, 3.269, 6.182], [6.089, 9.896, 10.54], [5.593, 3.934, 7.945], [2.401, 5.958, 5.624], [9.656, 5.201, 7.454], [9.346, 6.672, 6.843], [6.848, 4.425, 12.762], [8.824, 0.057, 5.907], [3.617, 5.718, 11.354], [0.339, 7.469, 11.292], [0.758, 8.318, 9.909], [1.202, 10.078, 6.0], [2.55, 5.073, 8.08], [4.798, 6.534, 8.224], [8.478, 2.302, 12.097], [4.918, 5.092, 10.546], [6.364, 1.635, 5.935], [6.501, 3.101, 10.363], [6.475, 1.238, 7.518], [7.527, 3.535, 11.626], [3.366, 1.736, 6.289], [7.773, 1.135, 8.501], [0.888, 9.844, 7.59], [2.905, 8.08, 12.978], [8.456, 7.984, 7.168], [6.737, 3.186, 5.69], [0.46, 1.932, 15.195], [7.289, 0.136, 9.675], [1.851, 8.677, 5.406], [4.587, 3.037, 19.492], [4.512, 1.956, 23.129], [1.456, 5.675, 14.234], [7.977, 2.927, 19.267], [0.953, 8.162, 19.432], [2.761, 0.808, 23.554], [8.264, 9.607, 17.965], [8.333, 1.698, 17.729], [2.759, 9.874, 22.026], [6.265, 9.872, 22.024], [0.964, 1.553, 17.814], [4.512, 3.209, 21.548], [6.205, 7.084, 19.519], [6.264, 8.5, 23.494], [9.762, 8.499, 23.506], [8.023, 8.461, 21.543], [4.315, 9.524, 17.777], [2.76, 6.061, 23.555], [6.22, 9.57, 19.86], [4.512, 0.485, 21.739], [9.76, 4.619, 22.03], [8.012, 5.737, 21.735], [6.263, 0.808, 23.552], [2.757, 9.61, 19.908], [7.926, 8.351, 19.44], [4.512, 7.207, 23.126], [6.141, 5.653, 18.086], [1.004, 8.461, 21.543], [8.014, 3.211, 21.546], [9.832, 9.615, 19.94], [9.303, 5.99, 15.999], [3.405, 1.384, 16.663], [1.011, 0.488, 21.737], [2.758, 4.62, 22.033], [4.51, 5.734, 21.74], [9.579, 5.746, 18.015], [6.13, 1.912, 19.108], [6.263, 3.249, 23.501], [9.939, 4.349, 19.571], [8.014, 0.488, 21.734], [2.924, 8.203, 14.563], [9.683, 7.104, 19.538], [1.011, 3.21, 21.55], [2.758, 8.5, 23.494], [6.262, 6.059, 23.553], [8.014, 1.955, 23.128], [6.262, 4.621, 22.03], [2.756, 5.627, 18.352], [4.513, 8.46, 21.543], [2.702, 3.406, 14.488], [2.697, 7.089, 19.744], [2.678, 0.225, 18.159], [7.7, 6.977, 14.112], [9.796, 1.823, 19.782], [7.884, 4.45, 17.901], [8.013, 7.207, 23.126], [1.538, 4.045, 17.602], [9.758, 3.247, 23.504], [9.77, 0.405, 18.315], [1.025, 2.945, 19.412], [1.008, 7.208, 23.127], [2.678, 4.366, 19.931], [9.759, 6.055, 23.555], [9.762, 9.869, 22.028], [9.762, 0.804, 23.555], [1.009, 5.736, 21.739], [4.505, 8.306, 19.424], [6.273, 6.113, 16.124], [2.916, 1.829, 19.435], [2.029, 2.652, 16.172], [2.762, 3.25, 23.505], [1.011, 1.954, 23.132], [0.801, 7.358, 15.347], [7.408, 6.712, 11.938], [7.949, 7.064, 17.75], [7.989, 7.621, 15.764], [6.241, 4.355, 19.9], [9.907, 0.444, 13.319], [9.809, 2.145, 13.78], [6.415, 0.261, 17.557], [1.383, 7.866, 12.457], [1.029, 6.661, 17.771], [8.775, 10.058, 11.694], [4.68, 7.909, 15.888], [4.455, 4.323, 17.931], [4.305, 6.855, 17.831], [3.956, 6.901, 12.434], [9.406, 8.637, 15.537], [1.017, 9.504, 17.889], [8.427, 2.625, 14.752], [7.503, 4.676, 14.907], [0.448, 3.49, 13.086]]}, "run_times": ["melt and quench of 2 cells with the learned potential PET-MAD, 64 runs (164 atoms): 2,000 to 4,723 s each on 4 vCPUs (AMD EPYC, Intel Xeon).", "r²SCAN relaxation, 128 runs (164 atoms): 108 to 701 s each on 16 vCPUs (AMD EPYC, Intel Xeon).", "HSE06 single point, 4 runs (164 atoms): 412 to 460 s each on 16 vCPUs (AMD EPYC)."]}